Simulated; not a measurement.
{"defect": "interstitial H", "place": "2.4 Å into the Al₀.₅Ga₀.₅N from interface 1, the Ga face, (0001), of GaN under Al₀.₅Ga₀.₅N", "stack": "Al₀.₅Ga₀.₅N on GaN(0001)", "series": ["interstitial H in a stack of Al₀.₅Ga₀.₅N on GaN(0001), by its depth at interface 1, the Ga face, (0001), of GaN under Al₀.₅Ga₀.₅N"], "model": "The clean cell has 320 atoms and is 12.7 × 11.0 Å in the plane. It repeats 13 Å of GaN and 13 Å of Al₀.₅Ga₀.₅N, with no vacuum. The cell is a coherent (0001) superlattice of 13 Å of GaN and 13 Å of Al₀.₅Ga₀.₅N, with GaN's r²SCAN lattice constant in the plane (a = 3.184 Å). The Al₀.₅Ga₀.₅N is stretched by 1.3%. An alloy is ordered, so that each site's four neighbours have their sublattice's mean composition, and its band edges differ somewhat from a random one's. The stack has no carriers to screen its interfaces' polarisation charges, so each layer has a field, and there is no electron gas. It was built from the ideal lattices, and r²SCAN relaxed its atoms and its period.", "method": "Plane-wave PAW DFT in our DFT code, with waves that fade out about a cutoff of 510 eV and end at 561, the one k-point (¼, ¼, ¼) and 0.01 eV of Gaussian smearing. The meta-GGA r²SCAN and the screened hybrid HSE06 each relaxed all the atoms, at a fixed lattice. The learned potential PET-MAD, which knows no charge, relaxed 74 starts near this site and proposed 32 forms. Rough neutral single points, and then the relaxed states' orbitals, suggested which charges could be stable with the Fermi level between about -0.3 and 3.8 eV on HSE06's scale below. No charge past ±4 was tried, nor past ±2 in a cell that differs from the clean one only by an O atom or an added H. r²SCAN relaxed the likeliest forms, and some that were built by rule, with the charge +1, 0 or −1. In each charge that it held, it also relaxed any new form among the lowest two that another learned potential found from those forms and 32 or more distortions. That search had two rounds, whose starts and forms are counted together, repeats included. The second had more and other distortions, and handed up to twice as many forms to r²SCAN. HSE06 relaxed the lowest of them and further starts, with the charge +1, 0 or −1. Each charge's lowest state was then solved again, in every functional, with a free spin and a search for lower electronic states. A charge counts only if it stays at the defect. Its periodic images are removed by this study's own solution of Komsa and Pasquarello's model, with a Gaussian charge and a fitted dipole between layers of calculated permittivity, lined up at the far atoms. As a check, HSE06 relaxed each state again in a cell of twice the area, without that search. A layer's band edges are calculated apart, in the same functional on a k-mesh, and lined up by the potential at its inner atoms. They are the bulk material's, and lack a thin layer's confinement, though a monolayer's are those of the lone sheet. A crystal's have r²SCAN's shift from spin–orbit coupling, which nothing else has, and a glass's lie in the tails of its bands. No energy has vibrations or temperature.", "known_errors": "Against 10 measured levels of dangling bonds at Si and SiC under SiO₂, HSE06 was 0.58 eV off on average (28% of the gap). That failed our check, as it did no better between like cases than predicting no change. On Si its +1/0 levels were on average 0.31 eV too low (28%), and its 0/−1 levels 0.13 eV too high (12%). On SiC those of a C adatom over a second-layer C, which may not be the measured centre, were 2.01 eV too high (62%). Against 46 measured levels of main-group defects in bulk crystals, placed in the middle of such stacks' channels, HSE06 gave a value for 43, and was 0.13 eV off on average (7% of the gap). That missed our marks, but beat predicting no change between like cases. Against 24 measured levels of transition metals placed likewise, HSE06 was 0.18 eV off on average (13% of the gap). That passed our check. Against 7 measured valence offsets of heterojunctions, HSE06 was 0.12 eV off on average (23% of their size). That missed our marks, but beat predicting no change between like cases. HSE06's isotropic hyperfine couplings were a median of 22% from 9 measured ones. That missed our marks, but beat predicting no change between like cases. A 4×4 k-mesh moved r²SCAN's formation energies of seven defects by up to 0.03 eV (about 1%) in a stack on Si that is 12 Å wide, and a Si vacancy's by 0.18 eV (about 5%) in one of 11 Å. The search for forms had one round unless the method says two, and it can miss a lower one, above all in a glass. After one round, a harder search put some charge over 0.1 eV lower in r²SCAN in 18 of 70 random defects, by 0.55 eV on average (19% of those formation energies) and up to 1.3. After two, a third round did so in 8 of 50 others, by 0.47 eV on average (23% of those formation energies) and up to 1.0. A state with fewer than two unpaired electrons had our DFT code's light search for lower electronic states, and its standard one lowered none of 180 such states. In 139 defects, VASP's r²SCAN levels on the same structures differed by 0.02 eV on average (0.8% of the first layer's HSE06 gap).", "notes": ["In charge +1 it lies 0.2 Å into the Al₀.₅Ga₀.₅N from interface 1, the Ga face, (0001), of GaN under Al₀.₅Ga₀.₅N.", "At a level outside the gap of GaN, one of the two charges would in time give its carrier to those bands. It stays at the defect here, since this thin cell's gap is wider or its own atoms hold it."], "conventions": "Edges, levels and orbitals count from each functional's own valence edge of GaN, where that layer comes nearest to the defect. A formation energy has the Fermi level there, and exchanges atoms with H₂ molecules. Atoms keep their numbers in the clean stack. The near atoms' places count from the defect's centre, with z across the layers. Each is at its periodic image nearest that, so a bond may cross the cell's edge. An IAO charge is an atom's charge in our DFT code's intrinsic atomic orbitals. A distortion includes any shift of whole layers against each other, which so small a cell can exaggerate.", "band_edges_eV": {"HSE06": {"GaN": {"valence": 0.0, "conduction": 3.21}, "Al₀.₅Ga₀.₅N": {"valence": -0.31, "conduction": 3.84}}, "HISS": {"GaN": {"valence": 0.0, "conduction": 4.06}, "Al₀.₅Ga₀.₅N": {"valence": -0.34, "conduction": 4.72}}, "TASK": {"GaN": {"valence": 0.0, "conduction": 3.11}, "Al₀.₅Ga₀.₅N": {"valence": -0.31, "conduction": 3.86}}, "r²SCAN": {"GaN": {"valence": 0.0, "conduction": 2.36}, "Al₀.₅Ga₀.₅N": {"valence": -0.3, "conduction": 3.05}}, "G₀W₀ from HSE06, in the bulk crystal, on HSE06's scale, with no like correction to the defect's levels": {"known_error": "G₀W₀'s edges aren't shown to be better than the hybrids'. It has no vertex terms or vibrations, its gap of Si is 1.41 eV, or 26% over the 1.12 measured at room temperature, and a start from r²SCAN made seven crystals' gaps 6 to 15% narrower.", "GaN": {"valence": -0.8, "conduction": 3.11}, "Al₀.₅Ga₀.₅N": {"valence": -1.17, "conduction": 3.82}}}, "lowest held charges as the Fermi level rises through the gap of GaN": {"HSE06": ["+1", "−1"], "HISS": ["+1", "−1"], "TASK": ["+1", "−1"], "r²SCAN": ["+1", "−1"]}, "charge_transition_levels": [{"charges": "+1/0", "eV": {"HSE06": 3.66, "HISS": 4.24, "TASK": 3.35, "r²SCAN": 2.98}, "against GaN": {"over the conduction edge": ["HSE06", "HISS", "TASK", "r²SCAN"]}, "in_HSE06": {"both_charges_can_be_the_lowest": false, "mass_weighted_distortion_angstrom_root_u": 8.2, "note": "The two charges differ in their bonds, so the distortion and any relaxation energy include that rebonding, which may have a barrier.", "from the edges of GaN, eV": {"over_valence": 3.66, "under_conduction": -0.45}, "from the edges of Al₀.₅Ga₀.₅N, eV": {"over_valence": 3.96, "under_conduction": 0.18}, "at the fixed atoms of charge 0": {"vertical_level_eV": 0.09, "relaxation_energy_eV": 3.57}, "eV in a cell of twice the area": 3.64}}, {"charges": "+1/−1", "eV": {"HSE06": 2.78, "HISS": 3.26, "TASK": 2.35, "r²SCAN": 2.19}, "against GaN": {"in the gap": ["HSE06", "HISS", "TASK", "r²SCAN"]}, "in_HSE06": {"both_charges_can_be_the_lowest": true, "mass_weighted_distortion_angstrom_root_u": 8.5, "note": "The two charges differ in their bonds, so the distortion and any relaxation energy include that rebonding, which may have a barrier.", "from the edges of GaN, eV": {"over_valence": 2.78, "under_conduction": 0.43}, "from the edges of Al₀.₅Ga₀.₅N, eV": {"over_valence": 3.09, "under_conduction": 1.06}, "eV in a cell of twice the area": 2.77}}, {"charges": "0/−1", "eV": {"HSE06": 1.91, "HISS": 2.27, "TASK": 1.35, "r²SCAN": 1.39}, "against GaN": {"in the gap": ["HSE06", "HISS", "TASK", "r²SCAN"]}, "in_HSE06": {"both_charges_can_be_the_lowest": false, "mass_weighted_distortion_angstrom_root_u": 1.8, "from the edges of GaN, eV": {"over_valence": 1.91, "under_conduction": 1.3}, "from the edges of Al₀.₅Ga₀.₅N, eV": {"over_valence": 2.21, "under_conduction": 1.94}, "at the fixed atoms of charge 0": {"vertical_level_eV": 3.11, "relaxation_energy_eV": 1.21}, "at the fixed atoms of charge −1": {"vertical_level_eV": 0.87, "relaxation_energy_eV": 1.04}, "eV in a cell of twice the area": 1.9}}], "U = E(q+1) + E(q−1) − 2E(q), in eV, by q": {"0": {"HSE06": -1.75, "HISS": -1.97, "TASK": -1.99, "r²SCAN": -1.59}}, "charge_states": [{"charge": "+1", "formation_energy_eV": {"HSE06": -0.68, "HISS": -1.15, "r²SCAN": -0.07}, "in_HSE06": {"net_spin_moment_mu_B": 0, "atoms": [{"atom": "H321", "bonds_angstrom": {"N174": 1.007}, "iao_charge": 0.24}, {"atom": "Ga158", "bonds_angstrom": {"N137": 1.879, "N130": 1.88, "N136": 1.88}, "bond_angles_degrees": [119.9, 119.9, 119.9], "iao_charge": 0.86, "iao_charge_in_the_clean_stack": 0.85}, {"atom": "N174", "bonds_angstrom": {"H321": 1.007, "Al184": 1.926, "Al178": 1.926, "Ga185": 1.983}, "bond_angles_degrees": [101.4, 103.0, 103.2, 114.6, 114.6, 117.0], "iao_charge": -0.89, "iao_charge_in_the_clean_stack": -0.96}], "new_bonds_angstrom": {"N174–H321": 1.01}, "broken_bonds_angstrom": {"Ga158–N174": 2.96}, "largest_move_of_a_host_atom_angstrom": {"within 5 Å": 0.76, "beyond": 0.05}, "included_correction_for_periodic_images_eV": 0.08, "near_atoms_angstrom": {"Ga185": [-1.57, -0.91, -0.79], "Al181": [-0.03, 1.82, -0.86], "Al177": [1.56, -0.94, -0.86], "N197": [-0.07, 1.8, 1.03], "N193": [1.53, -0.96, 1.03], "N201": [-1.59, -0.92, 1.14], "N169": [1.53, 0.88, -1.45], "N161": [-1.59, 0.91, -1.48], "N165": [-0.01, -1.84, -1.48], "Ga217": [1.55, 0.89, 1.68], "Al209": [-1.62, 0.91, 1.69], "Al213": [-0.02, -1.86, 1.69], "Ga190": [3.16, 1.82, -0.85], "Ga189": [-3.21, 1.82, -0.84], "Ga191": [-0.03, -3.7, -0.84], "N206": [3.18, 1.83, 1.1], "N174": [-3.24, -1.88, -1.22], "H321": [-3.23, -1.87, -2.23], "N137": [-1.58, -0.92, -4.12], "Al178": [-4.86, -0.91, -0.8], "Al184": [-3.22, -3.76, -0.8], "Ga158": [-3.21, -1.86, -4.18], "N130": [-4.84, -0.92, -4.12], "N136": [-3.21, -3.74, -4.12]}}, "change of HSE06's formation energy in a cell of twice the area, eV": 0.02, "higher_forms_without_the_electronic_search": {"HSE06": [{"eV_higher": 0.16, "net_spin_moment_mu_B": 0, "new_bonds_angstrom": {"N193–H321": 1.03}}], "r²SCAN": [{"eV_higher": 0.04, "net_spin_moment_mu_B": 0, "new_bonds_angstrom": {"Ga145–H321": 1.91, "N161–H321": 1.01}, "broken_bonds_angstrom": {"Ga145–N161": 2.91}}, {"eV_higher": 0.17, "net_spin_moment_mu_B": 0, "new_bonds_angstrom": {"N193–H321": 1.04}}, {"eV_higher": 0.23, "net_spin_moment_mu_B": 0, "new_bonds_angstrom": {"N169–H321": 1.04}}, {"eV_higher": 0.32, "net_spin_moment_mu_B": 0, "new_bonds_angstrom": {"N137–H321": 1.03}}]}}, {"charge": "0", "formation_energy_eV": {"HSE06": 2.98, "HISS": 3.1, "r²SCAN": 2.91}, "in_HSE06": {"net_spin_moment_mu_B": 1, "atoms": [{"atom": "H321", "bonds_angstrom": {}, "iao_charge": 0.04}], "largest_move_of_a_host_atom_angstrom": {"within 5 Å": 0.04, "beyond": 0.01}, "hirshfeld_spins": {"H321": 0.34, "N193": 0.07, "N197": 0.07, "N169": 0.06}, "hyperfine_couplings_MHz": [{"atom": "H321", "isotope": "H-1", "isotropic": 1169.8, "principal_values": [1167.5, 1170.6, 1171.3]}, {"atom": "N197", "isotope": "N-14", "isotropic": 15.9, "principal_values": [12.4, 12.5, 22.7]}, {"atom": "N193", "isotope": "N-14", "isotropic": 15.9, "principal_values": [12.5, 12.5, 22.7]}, {"atom": "N201", "isotope": "N-14", "isotropic": 12.2, "principal_values": [9.4, 9.4, 17.9]}], "localised_orbitals": [{"eV": 0.3, "spin": "up", "filling": 1.0, "share_on_the_near_atoms": 0.76, "largest_shares": {"H321": 0.33, "N193": 0.08, "N197": 0.08, "N169": 0.06}}, {"eV": 2.91, "spin": "down", "filling": 0.0, "share_on_the_near_atoms": 0.8, "largest_shares": {"H321": 0.44}}], "included_correction_for_periodic_images_eV": 0.0, "near_atoms_angstrom": {"H321": [0.0, 0.0, 0.0], "Al181": [-0.04, 1.8, -0.88], "Al177": [1.54, -0.93, -0.88], "Ga185": [-1.62, -0.94, -0.87], "N193": [1.54, -0.96, 1.04], "N197": [-0.07, 1.82, 1.04], "N201": [-1.61, -0.93, 1.11], "N169": [1.55, 0.9, -1.48], "N161": [-1.62, 0.93, -1.5], "N165": [-0.01, -1.86, -1.5], "Ga217": [1.56, 0.9, 1.68], "Al213": [-0.03, -1.86, 1.67], "Al209": [-1.63, 0.9, 1.67], "Ga190": [3.16, 1.83, -0.87], "Ga189": [-3.22, 1.82, -0.86], "Ga191": [-0.03, -3.7, -0.86], "N206": [3.18, 1.84, 1.1]}}, "change of HSE06's formation energy in a cell of twice the area, eV": 0.0, "higher_forms_without_the_electronic_search": {"r²SCAN": [{"eV_higher": 0.05, "net_spin_moment_mu_B": 1}]}}, {"charge": "−1", "formation_energy_eV": {"HSE06": 4.89, "HISS": 5.37, "r²SCAN": 4.3}, "in_HSE06": {"net_spin_moment_mu_B": 0, "atoms": [{"atom": "H321", "bonds_angstrom": {"Al177": 1.764, "Al181": 1.764, "Ga185": 1.875}, "bond_angles_degrees": [108.7, 108.8, 110.7], "iao_charge": -0.29}], "new_bonds_angstrom": {"Al177–H321": 1.76, "Al181–H321": 1.76, "Ga185–H321": 1.87}, "largest_move_of_a_host_atom_angstrom": {"within 5 Å": 0.17, "beyond": 0.04}, "localised_orbitals": [{"eV": 1.22, "spin": "both", "filling": 1.0, "share_on_the_near_atoms": 0.81, "largest_shares": {"H321": 0.35, "N169": 0.09, "N165": 0.07, "N161": 0.07}}], "included_correction_for_periodic_images_eV": 0.1, "near_atoms_angstrom": {"H321": [0.0, 0.0, -0.23], "Al181": [-0.03, 1.66, -0.83], "Al177": [1.42, -0.86, -0.83], "Ga185": [-1.53, -0.89, -0.83], "N197": [-0.07, 1.85, 1.09], "N193": [1.56, -0.98, 1.09], "N201": [-1.63, -0.94, 1.15], "N169": [1.62, 0.93, -1.53], "Ga217": [1.54, 0.89, 1.68], "N161": [-1.67, 0.95, -1.54], "N165": [-0.01, -1.93, -1.54], "Al209": [-1.61, 0.9, 1.67], "Al213": [-0.03, -1.85, 1.67], "Ga190": [3.18, 1.83, -0.87], "Ga189": [-3.23, 1.83, -0.87], "Ga191": [-0.03, -3.72, -0.87], "N206": [3.18, 1.84, 1.1]}}, "change of HSE06's formation energy in a cell of twice the area, eV": 0.0, "higher_forms_without_the_electronic_search": {"HSE06": [{"eV_higher": 0.17, "net_spin_moment_mu_B": 0, "new_bonds_angstrom": {"Ga149–H321": 1.84, "Ga156–H321": 1.83, "Ga158–H321": 1.83}}], "r²SCAN": [{"eV_higher": 0.15, "net_spin_moment_mu_B": 0, "new_bonds_angstrom": {"Ga149–H321": 1.83, "Ga156–H321": 1.82, "Ga158–H321": 1.82}}, {"eV_higher": 0.22, "net_spin_moment_mu_B": 0, "new_bonds_angstrom": {"Ga145–H321": 1.82, "Ga149–H321": 1.82, "Ga153–H321": 1.81}}]}}], "agreement_of_the_functionals": {"formation_energies_of_one_sign": "3 of 3"}, "run_times": ["r²SCAN relaxation in our DFT code, 19 runs (320 to 321 atoms): 85 to 1,161 s each on 16 vCPUs (AMD EPYC, Intel Xeon, Intel Xeon 6975P-C, Intel Xeon Platinum 8488C).", "search of the defect's forms with the learned potential PET-MAD, 2 runs (321 atoms): 358 to 654 s each on 16 vCPUs (AMD EPYC, Intel Xeon).", "r²SCAN single point with a search for lower states in our DFT code, 4 runs (320 to 321 atoms): 108 to 361 s each on 32 vCPUs (AMD EPYC, AMD EPYC 9755, Intel Xeon).", "r²SCAN rough single points on the proposed forms in our DFT code, 8 runs (321 atoms): 176 to 530 s each on 16 vCPUs (AMD EPYC, AMD EPYC 9755, Intel Xeon).", "r²SCAN relaxation in our DFT code, 7 runs (321 atoms): 121 to 430 s each on 32 vCPUs (AMD EPYC, AMD EPYC 9755, Intel Xeon).", "relaxations with a learned potential, and not DFT, 6 runs (321 atoms): 8 to 16 s each on one shared H100.", "HSE06 relaxation in our DFT code, 6 runs (320 to 321 atoms): 226 to 775 s each on 32 vCPUs (AMD EPYC, AMD EPYC 9755, Intel Xeon).", "HSE06 single point with a search for lower states in our DFT code (320 atoms): 49 s on one H200.", "HSE06 single point with a search for lower states in our DFT code, 6 runs (321 atoms): 49 to 60 s each on one H100.", "HISS single point with a search for lower states in our DFT code, 3 runs (321 atoms): 66 to 82 s each on one H100.", "HISS single point with a search for lower states in our DFT code (320 atoms): 75 s on one H200.", "TASK single point with a search for lower states in our DFT code, 3 runs (321 atoms): 15 to 18 s each on one H100.", "TASK single point with a search for lower states in our DFT code (320 atoms): 121 s on 32 vCPUs (AMD EPYC).", "HSE06 relaxation in our DFT code (640 atoms): 41 s on one H200.", "HSE06 relaxation in our DFT code, 3 runs (641 atoms): 44 to 76 s each on one H100."]}